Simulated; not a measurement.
{"formula": "C20H20F6O4PS8", "space_group": "P-1", "property": "orbital make-up of the electronic states", "method": {"name": "r²SCAN+rVV10, with Löwdin's projections of the states", "program": "our DFT code", "known_error": "In our tests on 61 crystals, our DFT code and VASP agreed within 0.05 eV on a centre and 1 point on a share nine times in ten, but another choice of orbitals often changes a share by 10 to 60% of itself, and typically moves a centre by 0.1 eV, or by 0.3 for an early metal's d and 0.7 for a metal's p."}, "notes": ["Our DFT code projects the states on free atoms' orbitals, made orthogonal by Löwdin's method, and our own script averages over energy, so counts and shares are approximate.", "A shell's centre is the mean energy of the middle 80% of its filled states, over all its element's atoms, and its marks are the means around their 10% and 90% points. Its count includes its share of the bonds, so a formally empty shell has one too.", "Energies are from the Fermi level, and states are counted down to −12 eV. A shell may have gaps between its marks, so its centre is a mean and needn't be a level. Weight in a distant band can pull a mark far out, and the centre too.", "Densities of states are of both spins, and are converged to about 5%, except beside narrow peaks and in dips. Those at the Fermi level are averaged over about 0.1 eV, so beside a steep edge they take in its tail.", "The rest of the states lies in shells that aren't named, such as most elements' outer s, or in no orbital, as between the atoms."], "caution": "Some of these results are doubtful; see the notes after them.", "values": {"filled_shells": {"C 2p": {"electrons_per_atom": 2.6, "centre_eV": -6.86, "lower_mark_eV": -10.1, "upper_mark_eV": -3.2}, "H 1s": {"electrons_per_atom": 0.6, "centre_eV": -6.86, "lower_mark_eV": -9.8, "upper_mark_eV": -4.5}, "P 3p": {"electrons_per_atom": 0.8, "centre_eV": -9.94, "lower_mark_eV": -10.1, "upper_mark_eV": -9.7}, "O 2p": {"electrons_per_atom": 4.0, "centre_eV": -6.52, "lower_mark_eV": -10.1, "upper_mark_eV": -2.9}, "S 3p": {"electrons_per_atom": 3.7, "centre_eV": -5.5, "lower_mark_eV": -9.4, "upper_mark_eV": -2.4}, "F 2p": {"electrons_per_atom": 5.4, "centre_eV": -6.68, "lower_mark_eV": -9.6, "upper_mark_eV": -4.8}}, "states_at_the_fermi_level_per_eV_per_atom": 0.06, "mean_states_per_eV_per_atom_in_ranges_from_the_fermi_level": {"−1.5 to 0 eV": 0.043, "−0.3 to 0 eV": 0.049, "0 to 0.3 eV": 0.056, "0 to 1.5 eV": 0.044}, "shares_at_the_fermi_level_percent": {"S 3p": 55, "C 2p": 37, "O 2p": 5, "H 1s": 1, "the rest": 2}, "states_at_the_fermi_level_per_eV_per_atom_of_its_element": {"C 2p": 0.066, "H 1s": 0.001, "P 3p": 0.0, "O 2p": 0.048, "S 3p": 0.24, "F 2p": 0.0}}, "structure": {"cell": {"a": 6.86, "b": 7.495, "c": 13.866, "alpha": 98.28, "beta": 91.87, "gamma": 114.51}, "sites": [["C", "2i", 0.0972, 0.1328, 0.7], ["C", "2i", 0.1763, 0.3099, 0.6505], ["C", "2i", 0.2407, 0.6579, 0.0833], ["C", "2i", 0.2521, 0.5039, 0.5054], ["C", "2i", 0.2621, 0.5624, 0.2317], ["C", "2i", 0.2672, 0.5038, 0.6925], ["C", "2i", 0.2694, 0.558, 0.4148], ["C", "2i", 0.3142, 0.5886, 0.7992], ["C", "2i", 0.3492, 0.7565, 0.2753], ["C", "2i", 0.4354, 0.847, 0.1253], ["H", "2i", 0.0749, 0.9584, 0.3212], ["H", "2i", 0.0931, 0.679, 0.0891], ["H", "2i", 0.1193, 0.1752, 0.7795], ["H", "2i", 0.1805, 0.0383, 0.6793], ["H", "2i", 0.2208, 0.6735, 0.8206], ["H", "2i", 0.2753, 0.4702, 0.8425], ["H", "2i", 0.2533, 0.6076, 0.0071], ["H", "2i", 0.4175, 0.175, 0.8783], ["H", "2i", 0.4461, 0.9673, 0.0875], ["H", "2i", 0.4849, 0.6895, 0.8175], ["P", "1a", 0, 0, 0], ["O", "2i", 0.2267, 0.4987, 0.1345], ["O", "2i", 0.4175, 0.9119, 0.2271], ["S", "2i", 0.1435, 0.2581, 0.5222], ["S", "2i", 0.1855, 0.3836, 0.3069], ["S", "2i", 0.3392, 0.6773, 0.613], ["S", "2i", 0.3788, 0.8076, 0.4023], ["F", "2i", 0.1492, 0.0703, 0.1032], ["F", "2i", 0.1472, 0.8945, 0.9538], ["F", "2i", 0.1548, 0.205, 0.964]], "relaxed_in": "r²SCAN+rVV10", "starting_structure": "a measured one from the Crystallography Open Database"}, "ground_state": {"method": "r²SCAN+rVV10", "program": "our DFT code", "energy_above_hull_meV_per_atom": 220, "magnetic_order": "none"}, "notes_on_the_results": {"notes": ["What a shell has below the lowest energy that is counted, as in the 2s bands of N, O and F, is left out, so its count can be short. That limit may run through a band here, so the marks and centres of C 2p, P 3p and O 2p may depend on it.", "Within 1.5 eV of the Fermi level the density of states, per eV and atom and averaged over about 0.1 eV, is highest (0.27) at +1.45 eV. Unaveraged, it is under 0.002, as in a gap or a very light band, from about +0.23 to +1.33 eV.", "The remaining notes are on the crystal's structure and ground state.", "The ground state's Fermi level lies about 2.0 eV above a gap of about 0.7 eV, with 7 electrons between them for every 59 atoms, and about 0.2 eV below a gap of about 1.1 eV, with 1 hole between them for every 59 atoms."]}, "run_times": {"this_property": ["Our DFT code, r²SCAN+rVV10 single point with density of states (59 atoms, 108 k-points, 550-point k-mesh for the density of states): 7.9 min on 16 vCPUs (Intel Xeon)."]}}